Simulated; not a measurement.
{"formula": "Ba3Sr4O7", "space_group": "Immm", "property": "vacancy", "of": {"defect": "Ba vacancy", "site": ["Ba", "4i", 0, 0, 0.1451], "charge": 0}, "method": {"name": "r²SCAN supercell, relaxed in a fixed cell", "program": "dft", "known_error": "In 25 pure metals the vacancy's energy was 0.3 eV from the measured one on average and up to 1.1 eV off, and five vacancies other than O's in compounds with a gap were 0.2 to 1.1 eV too low; no alloy or metallic compound was checked, and of magnetic compounds only two oxides, whose O vacancies were 0.3 and 0.9 eV too high."}, "notes": ["It is in a supercell of 84 atoms that repeats every 11.3 Å.", "In the compound the chemical potential of Ba is at most its element's, and wherever it is lower, the vacancy costs less by as much.", "Only the neutral defect was calculated, though in a crystal with a gap a charged one may cost less.", "An element's sites are numbered in the order in which the structure lists them.", "The remaining notes are on the crystal's structure and ground state.", "The gap in r²SCAN is typically 20 to 30% too narrow, by our tests."], "caution": "Some of these results are doubtful; see the notes after them.", "values": {"formation_energy_with_its_atom_put_in_its_element_eV": 6.98, "the_same_with_no_atom_moved_eV": 8.32, "element_as": "bcc Ba (space group Im-3m)", "change_of_net_moment_muB": null}, "structure": {"cell": {"a": 3.763, "b": 5.336, "c": 26.466}, "sites": [["Ba", "2a", 0, 0, 0], ["Ba", "4i", 0, 0, 0.1451], ["Sr", "4i", 0, 0, 0.2852], ["Sr", "4i", 0, 0, 0.4282], ["O", "2d", 0.5, 0, 0.5], ["O", "4j", 0.5, 0, 0.0735], ["O", "4j", 0.5, 0, 0.2221], ["O", "4j", 0.5, 0, 0.3597]], "relaxed_in": "r²SCAN", "starting_structure": "a calculated one from the Materials Project"}, "ground_state": {"method": "r²SCAN", "program": "dft", "energy_above_hull_meV_per_atom": 36, "magnetic_order": "none"}, "notes_on_the_results": {"notes": ["Of the sites that DFT relaxed, the cheapest is Ba2.", "Relaxing moves the nearest atoms: 6 O by 0.19 Å outwards on average.", "It has no moment. A state with 1.9 μB lies 0.07 eV lower in this cell. It was set aside, since it lies higher once each has its estimated correction for band filling. That estimate is rough for such a vacancy, so its moment is unsure. The crystal's gap in r²SCAN is 2.88 eV, and the vacancy leaves 2.0 holes in the valence band or near it. Electrons or holes crowd the band of so small a cell, and an estimate of that, 0.34 eV, has been taken off the energy. Even so, the vacancy's energy can lie 0.5 eV from a lone one's.", "Many real oxides, nitrides and halides trap a hole on one or two anions beside a cation's vacancy, and a functional without exact exchange tends to spread it. So such a vacancy's empty levels may lie much deeper in the gap, and nothing here shows that it is a shallow acceptor.", "A learned potential (PET-OMat) gave DFT its first guesses, and found no other low minimum by pushing the atoms around this vacancy. Seven further starting structures for DFT had a new bond between two of the vacancy's anions. Those gave no clearly lower form. Also relaxed: Ba1 from its first guess, 0.16 eV higher (its largest move is O's 0.20 Å); Ba2 from a starting structure with bonded anions, 0.71 eV higher (its largest move is O's 2.59 Å and its shortest new contact is O–O at 1.49 Å); Ba2 from a starting structure with bonded anions, 0.80 eV higher (its largest move is O's 3.00 Å and its shortest new contact is O–O at 1.47 Å); Ba1 from a starting structure with bonded anions, 0.98 eV higher; Ba1 from a starting structure with bonded anions, 1.01 eV higher; Ba2 from a starting structure with bonded anions, 1.27 eV higher; Ba2 from a starting structure with bonded anions, 1.33 eV higher."]}, "run_times": {"this_property": ["The learned potential PET-OMat, relaxations of a supercell with a vacancy (83 atoms, 2 defect positions): 72 s on 16 vCPUs (AMD EPYC).", "r²SCAN relaxation in a fixed cell, 12 runs (4 k-points): from 28 s (84 atoms, 5 steps) to 98 s (83 atoms, spin-polarised, 5 steps) on 16 vCPUs (AMD EPYC), summing to 12 min.", "r²SCAN single point, 22 runs (83 atoms): from 15 s (4 k-points) to 53 s (12 k-points) on 16 vCPUs (AMD EPYC), summing to 13 min.", "r²SCAN single point, 2 runs (14 atoms): 9 s (24 k-points) and 26 s (72 k-points) on 4 vCPUs (AMD EPYC).", "r²SCAN single point, 2 runs (83 atoms, 4 k-points, spin-polarised): 5.1 to 7.5 min each on 4 vCPUs (Intel Xeon).", "Together these used 8.0 vCPU-hours.", "Its runs, timed or not, include those on the perfect crystal, but not any shared ones behind its element's energy."]}}